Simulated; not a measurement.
{"formula": "Mg2Ag3Zn3", "space_group": "Pmmm", "property": "relaxed structure and formation energy", "method": {"name": "r²SCAN", "program": "dft", "known_error": "On alloys and other crystals with few anions or none in our tests, it missed measured formation enthalpies by 0.05 eV per atom and volumes by 1.5% on average. Its competing phases and elements may have used any of our builds. Put on one zero, their energies agreed within 0.13 meV per atom in nine of ten, but about one magnetic run in fifty ended in another state."}, "notes": ["A learned potential took the relaxation's first steps, and DFT finished it. No distortion of lower symmetry was looked for, except any that an order of spins or orbitals brings, so the crystal may be unstable against one.", "The hull is built from a list of measured and predicted phases of these elements, in the same method. Most of those were relaxed by a learned potential and then loosely by DFT, which in a few left the potential's cell as it was.", "In our tests the cohesive energies of 22 transition metals missed by 0.4 eV per atom on average, and a compound carries its elements' errors in proportion.", "The states at the Fermi level are averaged over about 0.1 eV.", "A label such as Ag1 counts that element's sites, in the structure's order.", "The formation energy is relative to hcp Mg, fcc Ag and hcp Zn.", "Our list of phases has no other structure of this formula, so none was compared."], "structure": {"cell": {"a": 4.163, "b": 4.215, "c": 7.47}, "sites": [["Mg", "2q", 0, 0, 0.2524], ["Ag", "1b", 0.5, 0, 0], ["Ag", "1d", 0.5, 0, 0.5], ["Ag", "1e", 0, 0.5, 0], ["Zn", "1g", 0, 0.5, 0.5], ["Zn", "2t", 0.5, 0.5, 0.2576]], "relaxed_in": "r²SCAN", "before_relaxation": {"source": "a calculated one from the Alexandria database", "space_group": "Pmmm", "cell": {"a": 4.179, "b": 4.226, "c": 7.713}, "sites": [["Mg", "2q", 0, 0, 0.2505], ["Ag", "1b", 0.5, 0, 0], ["Ag", "1d", 0.5, 0, 0.5], ["Ag", "1e", 0, 0.5, 0], ["Zn", "1g", 0, 0.5, 0.5], ["Zn", "2t", 0.5, 0.5, 0.2538]]}}, "values": {"formation_energy_eV_per_atom": -0.092, "energy_above_hull_meV_per_atom": 49, "cohesive_energy_eV_per_atom": 2.15, "band_gap_eV": 0.0, "states_at_fermi_level_per_eV_per_atom": 0.24, "unenhanced_sommerfeld_coefficient_mJ_per_K2_per_mol_of_atoms": 0.57, "density_g_per_cm3": 7.2, "volume_Å3_per_atom": 16.39, "magnetic_order": "none", "dimensions_of_bonding": 3, "is_polar": false, "nearest_neighbours_Å": {"Zn–Zn": 2.76, "Ag–Zn": 2.78, "Mg–Ag": 2.78}, "neighbours": {"Mg": "6 Ag (2 at 2.78, 2 at 2.81 and 2 at 2.83 Å) and 6 Zn (2 at 2.80 and 4 at 2.96 Å) [cuboctahedron]", "Ag1": "4 Mg at 2.81 Å, 4 Zn at 2.85 Å and 4 Ag at 2.96 Å [cuboctahedron]", "Ag2": "8 Zn (4 at 2.78 and 4 at 2.96 Å) and 4 Mg at 2.78 Å [cuboctahedron]", "Ag3": "4 Mg at 2.83 Å, 4 Zn at 2.83 Å and 4 Ag at 2.96 Å [cuboctahedron]", "Zn1": "4 Zn at 2.76 Å, 4 Mg at 2.80 Å and 4 Ag at 2.96 Å [cuboctahedron]", "Zn2": "2 Zn at 2.76 Å, 6 Ag (2 at 2.78, 2 at 2.83 and 2 at 2.85 Å) and 4 Mg at 2.96 Å [cuboctahedron]"}, "shortest_distances_of_other_pairs_Å": {"Mg–Mg": 3.7}, "lowest_mixture_of_other_formulas": [{"formula": "Mg2AgZn3", "space_group": "R-3m", "share_of_atoms": 0.552, "formation_energy_eV_per_atom": -0.176, "structure_is_from": "Alexandria"}, {"formula": "MgAg3", "space_group": "Cmcm", "share_of_atoms": 0.264, "formation_energy_eV_per_atom": -0.13, "structure_is_by_analogy": true}, {"formula": "Ag6Zn7", "space_group": "R-3m", "share_of_atoms": 0.184, "formation_energy_eV_per_atom": -0.052, "structure_is_from": "Alexandria"}], "energy_above_that_mixture_meV_per_atom": 49}, "notes_on_the_results": {"notes": ["No lower state came from starting with parallel spins."]}, "run_times": {"relaxation_and_ground_state": ["The learned potential PET-MAD, first guess at the structure, which DFT may not use (8 atoms): 13 s on 4 vCPUs (AMD EPYC).", "r²SCAN single point, 5 runs (8 atoms): from 10 s (280 k-points, light settings) to 21 s (648 k-points) on 4 vCPUs (AMD EPYC), summing to 85 s.", "r²SCAN relaxation, 2 runs (8 atoms): 10 s (294 k-points, 7 steps) and 11 s (648 k-points, 4 steps) on 16 vCPUs (AMD EPYC).", "r²SCAN single point with band energies (8 atoms, 336 k-points, bands at 282 k-points): 12 s on 16 vCPUs (AMD EPYC).", "Together these used 15 vCPU-minutes."]}}